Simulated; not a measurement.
{"formula": "MgVP2O7", "space_group": "C2", "property": "magnetocrystalline anisotropy and orbital moments", "method": {"name": "r²SCAN with spin–orbit coupling, in the projected form, by second variation", "program": "dft", "known_error": "On insulators with first-row d³ or high-spin d⁵ ions in our tests, it missed the measured anisotropy by up to 0.35 meV per magnetic atom. On eight of those in the DFT code, second variation missed by up to 0.13 meV, which was half of that crystal's measured value, and gave the wrong sign for one with a tiny anisotropy. r²SCAN has no unique form for spins that can tilt. On 60 random magnets with small cells, in the DFT code but with older PAW data and coarser k-meshes, the spin–orbit part in its multicollinear form, which we trust less, differed from the projected form's by a median of 21%, and had the other sign for 6. In the projected form, second variation came within 10% of self-consistent runs for 56 of the 58 of those that had both."}, "notes": ["Spin–orbit coupling is added to the collinear state by second variation. In r²SCAN the spin moments within atomic spheres are V ±2.25 μB. This calculation leaves out the U, so its moments and gap differ from the ground state's. Without spin–orbit coupling, and on a rough k-mesh, the gap is about 2.7 eV.", "The anisotropy is for 0 K, and includes the dipolar energy. We haven't tested the orbital moments against measurements.", "The remaining notes are on the crystal's structure and ground state.", "In our tests on oxides, the gap in r²SCAN with a U missed measured ones by 0.5 eV on average, and was about as often too wide as too narrow.", "r²SCAN+U can choose the wrong magnetic order, or give one to a crystal that really has none."], "caution": "Some of these results are doubtful; see the notes after them.", "values": {"anisotropy_constant_MJ_per_m3": 0.0089, "anisotropy_energy_meV_per_magnetic_atom": 0.0067, "easy_axis": "[0.02 0 1]", "hard_axis": "[1 0 0.26]", "direction_is_clear_of_the_known_error": false, "orbital_moments_μB": {"spins along [0.02 0 1]": {"V": -0.029}, "spins along b": {"V": -0.029}}}, "structure": {"cell": {"a": 6.501, "b": 8.413, "c": 4.5, "beta": 102.06}, "sites": [["Mg", "2a", 0, 0, 0], ["V", "2a", 0, 0.3747, 0], ["P", "4c", 0.2202, 0.6866, 0.4085], ["O", "2b", 0, 0.6782, 0.5], ["O", "4c", 0.1249, 0.1854, 0.2869], ["O", "4c", 0.223, 0.8391, 0.2255], ["O", "4c", 0.2371, 0.5378, 0.2231]], "relaxed_in": "r²SCAN+U (U = 1 eV on V)", "starting_structure": "a calculated one from the Open Quantum Materials Database"}, "ground_state": {"method": "r²SCAN+U", "program": "dft", "energy_above_hull_meV_per_atom": 19, "magnetic_order": "antiferromagnetic"}, "notes_on_the_results": {"notes": ["In the calculated order, spins are opposed in all of the V–V pairs at 4.50 Å and in all at 5.32 Å. The real crystal's pattern can be another.", "The easiest direction comes out as [0.02 0 1]. Spins along b cost 0.0067 meV per magnetic atom more, and along [1 0 0.26], the hardest, 0.0373. The barrier between the first two is K = 0.0089 MJ/m³. K is less than semilocal functionals usually miss by in an insulator, so which direction is easier isn't settled.", "In meV per magnetic atom, the energy along b less that along [0.02 0 1] is made of +0.0145 from spin–orbit coupling in second variation and −0.0078 from the dipolar fields between the atoms (without a sample's shape). Half the change in each element's spin–orbit energy is Mg +0.0000, V +0.0149, P −0.0005, O +0.0001. That splits what two elements cause together equally between them, and would add up to the first part if second order were exact.", "Orbital moments are means over a site's atoms, projected on orthogonalised (Löwdin) atomic orbitals, in second variation, and positive where parallel to the atom's spin.", "The dipolar part is summed over the spin density of the run without spin–orbit coupling. It leaves out each atom's field on itself, taking an atom to be all the points that lie nearest to it. With touching spheres as the atoms, it would be −0.0018 meV per magnetic atom, in place of −0.0078.", "In its projected form, r²SCAN sees the spin density only along the direction that is being tested, so a tilt of the spins away from that direction has no exchange field.", "The finest k-mesh has 288 points, with a smearing of 0.05 eV. The directions are compared by their free energies at that smearing. The PAW data and the cutoff, of 594 eV, are the defaults of the DFT code.", "The remaining notes are on the crystal's structure and ground state.", "Another structure of this formula, one from the Materials Project in space group P2_1/c, lies 10 meV per atom below the crystal."]}, "run_times": {"this_property": ["r²SCAN single point (22 atoms, 36 k-points, spin-polarised): 17 s on 4 vCPUs (Intel Xeon).", "NumPy and SciPy, dipolar sum over the spin density: 12 s on 4 vCPUs (Intel Xeon).", "r²SCAN single point with force-theorem magnetic anisotropy, continued from the converged state (22 atoms, 36 k-points, 288-point k-mesh for the non-self-consistent bands, spin-polarised): 3.4 min on 4 vCPUs (Intel Xeon).", "Together these used 16 vCPU-minutes."]}}